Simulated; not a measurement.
{"formula": "Y4Fe4Ga", "space_group": "C2/m", "property": "orbital make-up of the electronic states", "method": {"name": "r²SCAN, with Löwdin's projections of the states", "program": "our DFT code", "known_error": "In our tests on 61 crystals, our DFT code and VASP agreed within 0.05 eV on a centre and 1 point on a share nine times in ten, but another choice of orbitals often changes a share by 10 to 60% of itself, and typically moves a centre by 0.1 eV, or by 0.3 for an early metal's d and 0.7 for a metal's p."}, "notes": ["Our DFT code projects the states on free atoms' orbitals, made orthogonal by Löwdin's method, and our own script averages over energy, so counts and shares are approximate.", "A shell's centre is the mean energy of the middle 80% of its filled states, over all its element's atoms, and its marks are the means around their 10% and 90% points. Its count includes its share of the bonds, so a formally empty shell has one too.", "Energies are from the Fermi level, and states are counted down to −12 eV, or −17 for Y 4d, Ga 4s and Ga 4p. A shell may have gaps between its marks, so its centre is a mean and needn't be a level. Weight in a distant band can pull a mark far out, and the centre too.", "Densities of states are of both spins, and are converged to about 5%, except beside narrow peaks and in dips. Those at the Fermi level are averaged over about 0.1 eV, so beside a steep edge they take in its tail.", "The rest of the states lies in shells that aren't named, such as most elements' outer s, or in no orbital, as between the atoms. Most metals' empty p shells aren't projected on, so their neighbours' counts and shares take in part of that weight.", "The d shell of Y is wide enough to take in part of the neighbours' states, so its weight in the filled states and at the Fermi level can be too high.", "The remaining notes are on the crystal's structure and ground state.", "r²SCAN puts the magnetic metals Cr, Fe and Co too low in energy beside many of their compounds, so one that has been made can seem unstable, most of all where that element is among its competing phases.", "r²SCAN can give a metal moments that are too large, or that the real one lacks, and can choose the wrong order."], "caution": "The crystal's structure or ground state is in some doubt; see the notes after the results.", "structure": {"cell": {"a": 10.58, "b": 4.304, "c": 8.607, "beta": 107.63}, "sites": [["Y", "4i", 0.1059, 0, 0.3805], ["Y", "4i", 0.2316, 0, 0.8362], ["Fe", "4i", 0.4059, 0, 0.3845], ["Fe", "4i", 0.4677, 0, 0.1401], ["Ga", "2a", 0, 0, 0]], "relaxed_in": "r²SCAN", "starting_structure": "a guess, made by putting other elements into another crystal's structure, and relaxing or resizing it with learned potentials"}, "values": {"filled_shells": {"Y 4d": {"electrons_per_atom": 2.1, "centre_eV": -1.68, "lower_mark_eV": -3.8, "upper_mark_eV": -0.4}, "Fe 3d": {"electrons_per_atom": 6.8, "centre_eV": -2.27, "lower_mark_eV": -3.6, "upper_mark_eV": -0.6}, "Ga 4s": {"electrons_per_atom": 1.2, "centre_eV": -6.72, "lower_mark_eV": -7.7, "upper_mark_eV": -2.9}, "Ga 4p": {"electrons_per_atom": 2.7, "centre_eV": -2.35, "lower_mark_eV": -4.4, "upper_mark_eV": -0.6}}, "states_at_the_fermi_level_per_eV_per_atom": 0.68, "mean_states_per_eV_per_atom_in_ranges_from_the_fermi_level": {"−1.5 to 0 eV": 1.12, "−0.3 to 0 eV": 0.79, "0 to 0.3 eV": 0.71, "0 to 1.5 eV": 1.0}, "shares_at_the_fermi_level_percent": {"Fe 3d": 44, "Y 4d": 36, "Ga 4p": 5, "the rest": 14}, "states_at_the_fermi_level_per_eV_per_atom_of_its_element": {"Y 4d": 0.56, "Fe 3d": 0.68, "Ga 4s": 0.02, "Ga 4p": 0.34}}, "ground_state": {"method": "r²SCAN", "program": "our DFT code", "energy_above_hull_meV_per_atom": 165, "magnetic_order": "antiferromagnetic"}, "notes_on_the_results": {"notes": ["Within 1.5 eV of the Fermi level the density of states, per eV and atom and averaged over about 0.1 eV, is highest (1.48) at −0.95 eV. Within 1.5 eV of the Fermi level it is lowest (0.68) at +0.10 eV.", "The remaining notes are on the crystal's structure and ground state.", "In its magnetic order, a distortion shifts atoms by up to 0.01 Å, which is averaged out in the structure that is given."]}, "run_times": {"this_property": ["Our DFT code, r²SCAN single point with density of states (18 atoms, 175 k-points, 864-point k-mesh for the density of states, spin-polarised): 5.8 min on 16 vCPUs (AMD EPYC)."]}}